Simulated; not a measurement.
{"formula": "K2SnO2", "space_group": "P2_12_12_1", "property": "piezoelectric response", "method": {"name": "r²SCAN, from the Berry phases and stresses of strained cells, the Born charges and the vibrations at Γ, at 0 K", "program": "dft", "known_error": "In our tests of r²SCAN on three crystals like wurtzite, d₃₃ was 2 to 20% from the measured one, and a soft crystal's coefficients, or those whose electrons' and atoms' parts largely cancel, can be much further off."}, "notes": ["The coefficients are the independent ones of one domain, in Voigt's notation, with x along a and y in the plane of a and b. e is for a held strain, and d for a free crystal. Both change sign in the inverted crystal.", "The values leave out spin–orbit coupling.", "The remaining notes are on the crystal's structure and ground state.", "The gap in r²SCAN is typically 20 to 30% too narrow, by our tests."], "values": {"largest_longitudinal_e_C_per_m2": 0.09, "largest_longitudinal_d_pC_per_N": 3.1, "largest_shear_d_pC_per_N": 7.9, "size_of_hydrostatic_d_pC_per_N": 0.0, "largest_longitudinal_g_mV_m_per_N": 41.0, "largest_thickness_coupling_k2_percent": 0.2, "largest_shear_thickness_coupling_k2_percent": 0.7, "largest_clamped_film_e31f_C_per_m2": 0.1, "largest_harvesting_figure_GPa": 0.13, "e_C_per_m2": {"e14": 0.08, "e25": 0.1, "e36": 0.06}, "d_pC_per_N": {"d14": 5.0, "d25": 7.9, "d36": 2.9}, "elastic_constants_GPa": {"C11": 52.5, "C12": 16.0, "C13": 7.8, "C22": 55.5, "C23": 12.9, "C33": 45.0, "C44": 16.2, "C55": 12.1, "C66": 21.4}}, "structure": {"cell": {"a": 5.574, "b": 7.226, "c": 10.799}, "sites": [["K", "4a", -0.0007, 0.1367, 0.2372], ["K", "4a", 0.0068, 0.1129, 0.9176], ["Sn", "4a", 0.0092, 0.608, 0.94], ["O", "4a", 0.0132, 0.4091, 0.0694], ["O", "4a", 0.1308, 0.3159, 0.4487]], "relaxed_in": "r²SCAN", "starting_structure": "a calculated one from the Materials Cloud three-dimensional crystals database, as copied in the data set Massive Atomic Diversity"}, "ground_state": {"method": "r²SCAN", "program": "dft", "energy_above_hull_meV_per_atom": 0, "magnetic_order": "none"}, "notes_on_the_results": {"notes": ["The longitudinal e is largest in size along (x, y, z) = (0.58, 0.58, 0.58), at +0.09 C/m². Of that, +0.07 comes from the electrons with the atoms held, and +0.02 from the atoms' shifts.", "A plate's most nearly longitudinal thickness vibration has a coupling k² of up to 0.2%, with the plate's normal along (x, y, z) = (0.56, 0.50, 0.66). Along it, the static permittivity with the cell held is 8.1, and the stiffness against stretching is 45 GPa. A shear thickness vibration's k² is up to 0.7%, with the normal along (x, y, z) = (0.73, 0.68, 0.00). Its motion is along (x, y, z) = (0.00, 0.00, 1.00), with an e of 0.09 C/m² in size and a stiffness at zero field of 14.0 GPa. The static permittivity along that normal is 9.4.", "In a film that its substrate holds in the plane, the transverse coefficient e₃₁,f, which is the charge on its faces for a stretch in the plane, is up to 0.10 C/m² in size, with the film's normal along (x, y, z) = (0.37, 0.83, 0.41). With that normal, e₃₁,f is −0.10 C/m² for a stretch along (x, y, z) = (−0.69, −0.05, 0.72), against +0.01 for one across that. Of the −0.10, −0.06 comes from the electrons with the atoms held, and −0.04 from the atoms' shifts. The harvesting figure e₃₁,f²/ε is up to 0.13 GPa, with the normal along (x, y, z) = (0.39, 0.80, 0.45), where the film's relative permittivity is 8.8.", "In size, the largest longitudinal d is 3.1 pC/N, along (x, y, z) = (0.58, 0.58, 0.58). The largest voltage coefficient g of a plate with electrodes on its faces, which is d over the free crystal's permittivity, both along its normal, is 41.0 mV m/N, along (x, y, z) = (0.55, 0.55, 0.63). The largest shear coefficient of any cut is 7.9 pC/N in size, with the field along b, and the shear in the plane normal to the field. The crystal isn't polar, so an equal pressure on all sides gives no polarisation."]}, "run_times": {"this_property": ["r²SCAN DFPT Γ-point phonons, permittivity and Born charges with their ground state (20 atoms, 36 k-points, further k-points of its own for the field's response): 6 s on one H100 GPU.", "r²SCAN single point with Berry-phase polarisation, 7 runs (20 atoms, 60 k-points): 24 to 39 s each on 4 vCPUs (AMD EPYC), summing to 3.6 min.", "Together these used 14 vCPU-minutes and 6 s of an H100."]}}